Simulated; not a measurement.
{"series": "Ions by the loss of H from GeH₄₋ₙEtₙ, in the gas", "what_changes": "the number of H ligands that Et replaces, n", "about": "These values are gathered from the members' own records, and the series may have further members that aren't given here. A pair of members is compared in the methods that have both. The methods disagree on it if two put it in opposite orders, each by more than any stated margin, and it's otherwise too close to tell if one is within that margin. Signs are counted likewise. A percentage is null where the mean size is within the margin. Agreement between methods doesn't show that they're right.", "quantities": [{"quantity": "the threshold at 0 K of dissociative attachment, with the electron on what is lost, in eV", "methods_and_checks": ["A threshold is the least energy that an electron has to bring for the parts at rest, with no barrier or resonance calculated, and a negative one means that the step gives out energy. Single points in PySCF, in a triple-zeta basis with diffuse functions (quadruple zeta for CCSD(T)), on ωB97X-D3(BJ) structures, with a shared spin–orbit shift and, unless the value is vertical, zero-point energy. A member may never have been made. Each ion has the lowest form that any start reached. Other isomers weren't searched for, and may lie lower. Thresholds of attachment aren't checked against measurements."], "members": [{"member": "e⁻ + GeH4 → GeH3 + H⁻", "ωB97M-V": 2.79, "PBE0-D3(BJ)": 2.88, "r²SCAN-D4": 2.8, "B2GP-PLYP-D3(BJ)": 3.01, "CCSD(T)": 2.88}, {"member": "e⁻ + GeH3Et → GeH2Et + H⁻", "ωB97M-V": 2.8, "PBE0-D3(BJ)": 2.87, "r²SCAN-D4": 2.79, "B2GP-PLYP-D3(BJ)": 3.02, "CCSD(T)": 2.9}, {"member": "e⁻ + GeH2Et2 → GeHEt2 + H⁻", "ωB97M-V": 2.82, "PBE0-D3(BJ)": 2.88, "r²SCAN-D4": 2.8, "B2GP-PLYP-D3(BJ)": 3.03, "CCSD(T)": 2.92}, {"member": "e⁻ + GeHEt3 → GeEt3 + H⁻", "ωB97M-V": 2.84, "PBE0-D3(BJ)": 2.89, "r²SCAN-D4": 2.81, "B2GP-PLYP-D3(BJ)": 3.04, "CCSD(T)": 2.93}], "agreement": {"margin": 0.05, "all methods": {"on_each_member's_sign": {"agree": 4, "disagree": 0}, "on_each_pair's_order": {"agree": 0, "disagree": 0, "too_close_to_tell": 6}}, "PBE0-D3(BJ) against ωB97M-V": {"on_each_member's_sign": {"agree": 4, "disagree": 0}, "on_each_pair's_order": {"agree": 0, "disagree": 0, "too_close_to_tell": 6}, "mean_difference": 0.0675, "mean_absolute_difference_as_percent_of_the_mean_size": 2.4, "mean_absolute_difference_in_changes_between_members_as_percent_of_their_mean_size": null}, "r²SCAN-D4 against ωB97M-V": {"on_each_member's_sign": {"agree": 4, "disagree": 0}, "on_each_pair's_order": {"agree": 0, "disagree": 0, "too_close_to_tell": 6}, "mean_difference": -0.0125, "mean_absolute_difference_as_percent_of_the_mean_size": 0.6, "mean_absolute_difference_in_changes_between_members_as_percent_of_their_mean_size": null}, "B2GP-PLYP-D3(BJ) against ωB97M-V": {"on_each_member's_sign": {"agree": 4, "disagree": 0}, "on_each_pair's_order": {"agree": 0, "disagree": 0, "too_close_to_tell": 6}, "mean_difference": 0.213, "mean_absolute_difference_as_percent_of_the_mean_size": 7.6, "mean_absolute_difference_in_changes_between_members_as_percent_of_their_mean_size": null}, "CCSD(T) against ωB97M-V": {"on_each_member's_sign": {"agree": 4, "disagree": 0}, "on_each_pair's_order": {"agree": 0, "disagree": 0, "too_close_to_tell": 6}, "mean_difference": 0.095, "mean_absolute_difference_as_percent_of_the_mean_size": 3.4, "mean_absolute_difference_in_changes_between_members_as_percent_of_their_mean_size": null}}}, {"quantity": "the threshold at 0 K of dissociative ionisation, in eV", "methods_and_checks": ["A threshold is the least energy that an electron has to bring for the parts at rest, with no barrier or resonance calculated, and a negative one means that the step gives out energy. Single points in PySCF, in a triple-zeta basis with diffuse functions (quadruple zeta for CCSD(T)), on ωB97X-D3(BJ) structures, with a shared spin–orbit shift and, unless the value is vertical, zero-point energy. A member may never have been made. Each ion has the lowest form that any start reached. Other isomers weren't searched for, and may lie lower. The check that follows covers only the members that are marked as within it. On 16 measured thresholds of dissociative ionisation (of halomethanes, three hydrides and three carbonyls), ωB97M-V is off by a mean of 0.25 eV (2.1%), which passes the limit of 3% that was set beforehand, as do its trends."], "members": [{"member": "e⁻ + GeH4 → GeH3⁺ + H + 2 e⁻", "ωB97M-V": 11.45, "PBE0-D3(BJ)": 11.47, "r²SCAN-D4": 11.63, "B2GP-PLYP-D3(BJ)": 11.42, "CCSD(T)": 11.58}, {"member": "e⁻ + GeH3Et → GeH2Et⁺ + H + 2 e⁻", "ωB97M-V": 10.69, "PBE0-D3(BJ)": 10.64, "r²SCAN-D4": 10.78, "B2GP-PLYP-D3(BJ)": 10.65, "CCSD(T)": 10.83}, {"member": "e⁻ + GeH2Et2 → GeHEt2⁺ + H + 2 e⁻", "ωB97M-V": 10.09, "PBE0-D3(BJ)": 10.0, "r²SCAN-D4": 10.12, "B2GP-PLYP-D3(BJ)": 10.05, "CCSD(T)": 10.24}, {"member": "e⁻ + GeHEt3 → GeEt3⁺ + H + 2 e⁻", "ωB97M-V": 9.62, "PBE0-D3(BJ)": 9.5, "r²SCAN-D4": 9.61, "B2GP-PLYP-D3(BJ)": 9.58, "CCSD(T)": 9.77}], "agreement": {"margin": 0.05, "all methods": {"on_each_member's_sign": {"agree": 4, "disagree": 0}, "on_each_pair's_order": {"agree": 6, "disagree": 0}}, "PBE0-D3(BJ) against ωB97M-V": {"on_each_member's_sign": {"agree": 4, "disagree": 0}, "on_each_pair's_order": {"agree": 6, "disagree": 0}, "mean_difference": -0.06, "mean_absolute_difference_as_percent_of_the_mean_size": 0.7, "mean_absolute_difference_in_changes_between_members_as_percent_of_their_mean_size": 7.6}, "r²SCAN-D4 against ωB97M-V": {"on_each_member's_sign": {"agree": 4, "disagree": 0}, "on_each_pair's_order": {"agree": 6, "disagree": 0}, "mean_difference": 0.0725, "mean_absolute_difference_as_percent_of_the_mean_size": 0.7, "mean_absolute_difference_in_changes_between_members_as_percent_of_their_mean_size": 10.3}, "B2GP-PLYP-D3(BJ) against ωB97M-V": {"on_each_member's_sign": {"agree": 4, "disagree": 0}, "on_each_pair's_order": {"agree": 6, "disagree": 0}, "mean_difference": -0.0375, "mean_absolute_difference_as_percent_of_the_mean_size": 0.4, "mean_absolute_difference_in_changes_between_members_as_percent_of_their_mean_size": 0.5}, "CCSD(T) against ωB97M-V": {"on_each_member's_sign": {"agree": 4, "disagree": 0}, "on_each_pair's_order": {"agree": 6, "disagree": 0}, "mean_difference": 0.143, "mean_absolute_difference_as_percent_of_the_mean_size": 1.4, "mean_absolute_difference_in_changes_between_members_as_percent_of_their_mean_size": 1.1}}}, {"quantity": "the threshold at 0 K of dissociative attachment, with the electron on what remains, in eV", "methods_and_checks": ["A threshold is the least energy that an electron has to bring for the parts at rest, with no barrier or resonance calculated, and a negative one means that the step gives out energy. Single points in PySCF, in a triple-zeta basis with diffuse functions (quadruple zeta for CCSD(T)), on ωB97X-D3(BJ) structures, with a shared spin–orbit shift and, unless the value is vertical, zero-point energy. A member may never have been made. Each ion has the lowest form that any start reached. Other isomers weren't searched for, and may lie lower. Thresholds of attachment aren't checked against measurements."], "members": [{"member": "e⁻ + GeH4 → GeH3⁻ + H", "ωB97M-V": 1.92, "PBE0-D3(BJ)": 1.88, "r²SCAN-D4": 1.9, "B2GP-PLYP-D3(BJ)": 2.0, "CCSD(T)": 2.0}, {"member": "e⁻ + GeH3Et → GeH2Et⁻ + H", "ωB97M-V": 2.09, "PBE0-D3(BJ)": 2.07, "r²SCAN-D4": 2.07, "B2GP-PLYP-D3(BJ)": 2.15, "CCSD(T)": 2.14}, {"member": "e⁻ + GeH2Et2 → GeHEt2⁻ + H", "ωB97M-V": 2.23, "PBE0-D3(BJ)": 2.23, "r²SCAN-D4": 2.21, "B2GP-PLYP-D3(BJ)": 2.27, "CCSD(T)": 2.27}, {"member": "e⁻ + GeHEt3 → GeEt3⁻ + H", "ωB97M-V": 2.29, "PBE0-D3(BJ)": 2.29, "r²SCAN-D4": 2.25, "B2GP-PLYP-D3(BJ)": 2.3, "CCSD(T)": 2.3}], "agreement": {"margin": 0.05, "all methods": {"on_each_member's_sign": {"agree": 4, "disagree": 0}, "on_each_pair's_order": {"agree": 5, "disagree": 0, "too_close_to_tell": 1}}, "PBE0-D3(BJ) against ωB97M-V": {"on_each_member's_sign": {"agree": 4, "disagree": 0}, "on_each_pair's_order": {"agree": 6, "disagree": 0}, "mean_difference": -0.015, "mean_absolute_difference_as_percent_of_the_mean_size": 0.7, "mean_absolute_difference_in_changes_between_members_as_percent_of_their_mean_size": 11.2}, "r²SCAN-D4 against ωB97M-V": {"on_each_member's_sign": {"agree": 4, "disagree": 0}, "on_each_pair's_order": {"agree": 5, "disagree": 0, "too_close_to_tell": 1}, "mean_difference": -0.025, "mean_absolute_difference_as_percent_of_the_mean_size": 1.2, "mean_absolute_difference_in_changes_between_members_as_percent_of_their_mean_size": 4.8}, "B2GP-PLYP-D3(BJ) against ωB97M-V": {"on_each_member's_sign": {"agree": 4, "disagree": 0}, "on_each_pair's_order": {"agree": 5, "disagree": 0, "too_close_to_tell": 1}, "mean_difference": 0.0475, "mean_absolute_difference_as_percent_of_the_mean_size": 2.2, "mean_absolute_difference_in_changes_between_members_as_percent_of_their_mean_size": 18.4}, "CCSD(T) against ωB97M-V": {"on_each_member's_sign": {"agree": 4, "disagree": 0}, "on_each_pair's_order": {"agree": 5, "disagree": 0, "too_close_to_tell": 1}, "mean_difference": 0.045, "mean_absolute_difference_as_percent_of_the_mean_size": 2.1, "mean_absolute_difference_in_changes_between_members_as_percent_of_their_mean_size": 17.6}}}]}